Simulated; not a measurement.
{"formula": "V2CrRu", "space_group": "Fm-3m", "property": "orbital make-up of the electronic states", "method": {"name": "r²SCAN, with Löwdin's projections of the states", "program": "our DFT code", "known_error": "In our tests on 61 crystals, our DFT code and VASP agreed within 0.05 eV on a centre and 1 point on a share nine times in ten, but another choice of orbitals often changes a share by 10 to 60% of itself, and typically moves a centre by 0.1 eV, or by 0.3 for an early metal's d and 0.7 for a metal's p."}, "notes": ["Our DFT code projects the states on free atoms' orbitals, made orthogonal by Löwdin's method, and our own script averages over energy, so counts and shares are approximate.", "A shell's centre is the mean energy of the middle 80% of its filled states, over all its element's atoms, and its marks are the means around their 10% and 90% points. Its count includes its share of the bonds, so a formally empty shell has one too.", "Energies are from the Fermi level, and states are counted down to −12 eV, or −17 for V 3d and Cr 3d. A shell may have gaps between its marks, so its centre is a mean and needn't be a level. Weight in a distant band can pull a mark far out, and the centre too.", "Densities of states are of both spins, and are converged to about 5%, except beside narrow peaks and in dips. Those at the Fermi level are averaged over about 0.1 eV, so beside a steep edge they take in its tail.", "The rest of the states lies in shells that aren't named, such as most elements' outer s, or in no orbital, as between the atoms. Most metals' empty p shells aren't projected on, so their neighbours' counts and shares take in part of that weight.", "The remaining notes are on the crystal's structure and ground state.", "r²SCAN puts the magnetic metals Cr, Fe and Co too low in energy beside many of their compounds, so one that has been made can seem unstable, most of all where that element is among its competing phases.", "r²SCAN can give a metal moments that are too large, or that the real one lacks, and can choose the wrong order."], "structure": {"cell": {"a": 5.941}, "sites": [["V", "8c", 0.25, 0.25, 0.25], ["Cr", "4a", 0, 0, 0], ["Ru", "4b", 0.5, 0.5, 0.5]], "relaxed_in": "r²SCAN", "starting_structure": "a calculated one from the Open Quantum Materials Database"}, "values": {"filled_shells": {"V 3d": {"electrons_per_atom": 3.8, "centre_eV": -2.31, "lower_mark_eV": -4.4, "upper_mark_eV": -0.7}, "Cr 3d": {"electrons_per_atom": 5.2, "centre_eV": -2.09, "lower_mark_eV": -4.1, "upper_mark_eV": -1.0}, "Ru 4d": {"electrons_per_atom": 7.3, "centre_eV": -3.6, "lower_mark_eV": -4.7, "upper_mark_eV": -1.9}}, "states_at_the_fermi_level_per_eV_per_atom": 0.54, "mean_states_per_eV_per_atom_in_ranges_from_the_fermi_level": {"−1.5 to 0 eV": 0.88, "−0.3 to 0 eV": 0.41, "0 to 0.3 eV": 0.53, "0 to 1.5 eV": 1.34}, "shares_at_the_fermi_level_percent": {"V 3d": 64, "Cr 3d": 13, "Ru 4d": 11, "the rest": 12}, "states_at_the_fermi_level_per_eV_per_atom_of_its_element": {"V 3d": 0.68, "Cr 3d": 0.29, "Ru 4d": 0.23}}, "ground_state": {"method": "r²SCAN", "program": "our DFT code", "energy_above_hull_meV_per_atom": 26, "magnetic_order": "ferrimagnetic"}, "notes_on_the_results": {"notes": ["Within 1.5 eV of the Fermi level the density of states, per eV and atom and averaged over about 0.1 eV, is highest (2.40) at +1.10 eV. Within 1.5 eV of the Fermi level it is lowest (0.32) at −0.30 eV.", "The remaining notes are on the crystal's structure and ground state.", "Another structure of this formula, one from OQMD in space group P4/mmm, lies 7 meV per atom below the crystal."]}, "run_times": {"this_property": ["Our DFT code, r²SCAN single point with density of states (4 atoms, 10×10×10 k-mesh, 19×19×19 k-mesh for the density of states, spin-polarised): 26 s on 4 vCPUs (AMD EPYC)."]}}